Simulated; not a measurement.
{"formula": "Fe6OF11", "space_group": "P1", "property": "refractive index and optical absorption", "method": {"name": "r²SCAN+U by independent particles, moved to HSE06's gap, without excitons, local fields, phonons or spin–orbit coupling", "program": "dft", "known_error": "We have no test on magnets, and in our tests on 54 other crystals with direct gaps over 1.2 eV, it missed the refractive index measured below the gap by 3% on average."}, "notes": ["In a magnet one shift for all transitions is crude, and those within an ion's own shell, which colour many such crystals, are missing.", "The onsets share the error of HSE06's gap. In our tests on 44 magnetic insulators of 3d metals, HSE06 missed the measured gap, mostly an edge of absorption, by 0.7 eV on average, and was usually too wide.", "Coordinates of k are in the reciprocal axes of the conventional cell.", "The remaining notes are on the crystal's structure and ground state.", "In our tests on five chlorides and bromides, the gap in r²SCAN with a U was up to 1.5 eV too narrow. We have tested no fluoride, whose gap may be several eV too narrow.", "r²SCAN+U can choose the wrong magnetic order, or give one to a crystal that really has none.", "With a U, an order of the d orbitals can distort a crystal far more than it really does."], "caution": "Some of these results are doubtful; see the notes after them.", "structure": {"cell": {"a": 5.716, "b": 5.736, "c": 7.441, "alpha": 74.1, "beta": 73.67, "gamma": 70.65}, "sites": [["Fe", "1a", 0, 0, 0], ["Fe", "1a", 0.004, 0.0242, 0.4831], ["Fe", "1a", 0.3115, 0.3894, 0.151], ["Fe", "1a", 0.3352, 0.3537, 0.6524], ["Fe", "1a", 0.6716, 0.6846, 0.8216], ["Fe", "1a", 0.6798, 0.6968, 0.3135], ["O", "1a", 0.0327, 0.6836, 0.1434], ["F", "1a", 0.0993, 0.1318, 0.1792], ["F", "1a", 0.2402, 0.2524, 0.454], ["F", "1a", 0.3033, 0.7228, 0.4849], ["F", "1a", 0.351, 0.9814, 0.829], ["F", "1a", 0.4378, 0.4553, 0.8456], ["F", "1a", 0.5681, 0.6034, 0.1179], ["F", "1a", 0.6355, 0.0901, 0.1395], ["F", "1a", 0.7052, 0.3267, 0.4838], ["F", "1a", 0.7587, 0.7981, 0.5246], ["F", "1a", 0.8941, 0.9336, 0.7883], ["F", "1a", 0.9636, 0.3698, 0.8309]], "relaxed_in": "r²SCAN+U (U = 2.5 eV on Fe)", "starting_structure": "a calculated one from the Materials Project"}, "values": {"refractive_index_at_long_wavelengths": 1.65, "electronic_permittivity": 2.72, "refractive_index_at_589_nm": 1.68, "refractive_index_at_589_nm_by_polarisation": {"at 28° from c": 1.62, "at 41° from a": 1.64, "at 37° from b": 1.79}, "birefringence_at_long_wavelengths": 0.12, "birefringence_at_589_nm": 0.168, "abbe_number": null, "onset_of_direct_absorption_at_1_per_μm_eV": 1.96, "onset_above_band_gap_eV": 0.21, "onset_of_direct_absorption_at_10_per_μm_eV": 3.82, "direct_absorption_at_589_nm_per_μm": 0.0068, "efficiency_of_an_ideal_solar_cell_0.5_μm_thick_by_direct_absorption_percent": 7.1}, "ground_state": {"method": "r²SCAN+U", "program": "dft", "energy_above_hull_meV_per_atom": 22, "magnetic_order": "ferrimagnetic"}, "notes_on_the_results": {"notes": ["Every transition is moved up by 0.61 eV, which makes the least direct gap 1.82 eV, as in HSE06. The band gap in HSE06 is 1.76 eV, and without phonons nothing is absorbed between the two. The calculated cell is nearly 3 copies of a smaller one, whose bands it folds together, so the least direct gap here may be an indirect gap of that smaller cell.", "The transition across r²SCAN+U's least direct gap, at a point near k = (0.13, 0.15, 0.35) in this cell's folded zone, is forbidden or nearly so: its Kane energy 2|p|²/m is under 0.01 eV. No transition at that point up to 3.0 eV higher has a mean Kane energy of 1 eV.", "Some polarisation reaches 1 per μm at 1.94 eV, and each has done so by 3.65 eV. But they don't all reach it at once until 3.81 eV.", "Up to 9 eV, the mean ε₂, smoothed by 0.1 eV, has peaks of 1.0 at 3.9 eV, 0.57 at 4.7 eV, 0.98 at 5.9 eV and 1.1 at 6.9 eV.", "Light of 589 nm lies above the direct gap, so the index there is the real part of a complex one, which we haven't tested and which can change fast with the wavelength. The mean index rises by 0.0346 from 656 to 486 nm, for an Abbe number of 19.8, which doesn't count, since the crystal absorbs at or near those wavelengths.", "Sunlight (AM1.5G) offers 20.9 mA/cm² above the band gap of 1.76 eV, of which a film 500 nm thick on a mirror, with no reflection at its front, absorbs 5.4 by direct transitions. With only the radiative loss of a perfect absorber with that gap, a film's efficiency would be 7.1%.", "The remaining notes are on the crystal's structure and ground state.", "The crystal's relaxation began in space group C2 with 18 atoms in the primitive cell, and didn't keep that symmetry."]}, "run_times": {"this_property": ["HSE06 single point with band energies (18 atoms, 48 k-points, bands at 6 k-points, spin-polarised): 2.8 min on 16 vCPUs (Intel Xeon).", "r²SCAN+U single point with independent-particle optics (18 atoms, 210 k-points, 170 bands, k·p interpolation between the k-points, spin-polarised): 5.4 min on 16 vCPUs (Intel Xeon).", "r²SCAN+U single point with independent-particle optics (18 atoms, 210 k-points, 1 k-point for the optics, 53 empty bands, spin-polarised): 6.0 min on 16 vCPUs (Intel Xeon).", "Together these used 3.8 vCPU-hours."]}}